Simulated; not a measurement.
{"reaction": "ZnH(CF3) → Zn + CHF3", "what": "Reductive elimination of H–CF3 from hydrido(trifluoromethyl)zinc, in the gas", "ligands": {"CF3": "trifluoromethyl"}, "about": "Each species is calculated as one uncharged molecule in vacuum, in its lowest form found, whatever its form in a real solid, liquid or vapour. Molecules are chosen to fill series, and some have never been made.", "series": ["Reductive elimination of H–CF3 from MH(CF3), in the gas", "Reductive elimination of H–X from ZnHX, in the gas"], "method": {"program": "The DFT code, in Gaussian basis sets, with all electrons and scalar relativity (X2C).", "structures": "Shapes, conformers and spins were searched with the learned potential OrbMol-v2. The lowest few of each spin were then relaxed in PBE0-D3(BJ), which also gave the harmonic vibrations. That used x2c-TZVPPall on C and H, and the energies' basis on other atoms.", "energies": "Single points on those structures, each with a search for lower electronic states, in x2c-TZVPPall (quadruple zeta from K on) with added diffuse functions, and with no counterpoise correction. Open shells are unrestricted, and so is a singlet where that lowers it. Each species has the spin that is lowest in ωB97M-V, which is the main method. ωB97M(2) is a double hybrid.", "CCSD(T)": "On restricted Hartree–Fock orbitals, in x2c-TZVPPall, plus MP2's change on going to x2c-QZVPPall with added diffuse functions. Hf to Hg instead have cc-pwCVTZ-PP and cc-pwCVQZ-PP, with core potentials. The valence is correlated, with any shells just under it, and the rest is frozen. It isn't extrapolated to a complete basis.", "thermal_terms": "An ideal gas at 1 bar, of rigid rotors with PBE0-D3(BJ)'s unscaled harmonic vibrations. The entropy of modes under about 100 cm⁻¹ is damped by Grimme's formula. Only one conformer counts, so entropies and free energies of floppy molecules are rough. All the methods share these terms, and the spin–orbit shift.", "charges_and_bond_orders": "Intrinsic charges and spin populations come from the DFT code's own form of intrinsic atomic orbitals, and bond orders are Wiberg–Mayer indices in similar orbitals.", "spin_orbit_coupling": "Only degenerate radicals' first-order lowering is counted, from their PBE0 orbitals, or for a free atom from the DFT code's built-in PBE atom."}, "check_against_measurements": "This reaction counts as unchecked, as the check had too few cases like it. On 16 measured enthalpies of reductive elimination (of H2, CH4, SiH4 or a halogen, mostly from groups 13 and 14), ωB97M-V is off by a mean of 11 kJ/mol (3.7%), and passes the marks that were set beforehand.", "check_of_the_search": "Of 139 random reactions that were searched again, with 2.5 times the effort and other random starts, 0 of 263 species and 2 of 32 saddles came out over 4 kJ/mol lower. The largest fall in a barrier was 41 kJ/mol (13%). The reaction enthalpies moved by a mean of 0.1 kJ/mol (0.04%). That leaves out 1 whose repeat hadn't ended.", "doubts": ["Some of these results are doubtful; see the notes after them."], "products_less_reactants": {"enthalpy_at_298_K_kJ_per_mol": {"ωB97M-V": -40.1, "PBE0-D3(BJ)": -44.4, "r²SCAN-D4": -25.4, "ωB97M(2)": -41.6, "CCSD(T)": -40.1}, "agreement": "The 5 values agree on its sign. They span 19 kJ/mol, or 47% of ωB97M-V's.", "its_parts_kJ_per_mol": {"ωB97M-V electronic energy": -55.5, "spin–orbit shift": 0.0, "PBE0-D3(BJ) zero-point energy": 14.7, "heating to 298 K": 0.6}, "PBE0-D3(BJ)_entropy_at_298_K_J_per_mol_K": 107, "ωB97M-V_Gibbs_energy_at_1_bar_kJ_per_mol": {"298 K": -72, "500 K": -93, "700 K": -113}, "D3(BJ)_dispersion's_part_of_PBE0's_value_kJ_per_mol": 3.6}, "barrier": {"path": "One step, in the reactant's spin, in which a hydrogen moves from the centre to the ligand, which leaves. No other mechanism was searched, and one may be faster.", "search": "It's the lowest found in 48 tries with the learned potential OrbMol-v2, refined in PBE0-D3(BJ). It was followed downhill to both sides in PBE0-D3(BJ) too.", "check_against_measurements": "This reaction counts as unchecked, as the check had too few cases like it. A check on 9 measured activation energies (of β-hydride elimination from alkyls of B, Al and Ga, and of the decay of SiH4, Si2H6 and GeH4) missed its marks, as only 5 gave a saddle in PBE0. With ωB97M-V added for such saddles, 9 of the same cases give one, and ωB97M-V is off by a mean of 10 kJ/mol (6.3%), and most on Si2H6, whose saddle lies under its products. Its changes between like molecules are 83% off, and too few are clear for a verdict.", "from_the_separate_reactants_to_the_saddle_without_tunnelling": {"enthalpy_at_298_K_kJ_per_mol": {"ωB97M-V": 319.5, "PBE0-D3(BJ)": 310.6, "r²SCAN-D4": 290.7, "ωB97M(2)": 329.0, "CCSD(T)": 314.0}, "agreement": "The 5 values agree on its sign. They span 38 kJ/mol, or 12% of ωB97M-V's.", "its_parts_kJ_per_mol": {"ωB97M-V electronic energy": 328.9, "spin–orbit shift": 0.0, "PBE0-D3(BJ) zero-point energy": -11.8, "heating to 298 K": 2.4}, "PBE0-D3(BJ)_entropy_at_298_K_J_per_mol_K": 28, "ωB97M-V_Gibbs_energy_at_1_bar_kJ_per_mol": {"298 K": 311, "500 K": 307, "700 K": 304}, "D3(BJ)_dispersion's_part_of_PBE0's_value_kJ_per_mol": -0.6}, "saddle_in_PBE0-D3(BJ)": {"imaginary_wavenumber_cm⁻¹": 926, "breaking": [{"bond": "Zn–H", "length_Å": 1.539, "order": 0.73}, {"bond": "Zn–C", "length_Å": 2.526, "order": 0.21}], "forming": [{"bond": "C–H", "length_Å": 2.178, "order": 0.15}], "moving_hydrogen's_intrinsic_charge_e": -0.18, "centre's_intrinsic_charge_e": 0.92, "atoms_Å": "Zn 0.000 0.000 0.000; H -0.021 1.189 0.977; F 3.107 1.170 0.936; C 2.013 1.503 0.265; F 1.885 0.239 -0.703; F 2.369 2.431 -0.614"}}, "rates": {"method": "Transition-state theory for this one path, with no tunnelling or recrossing. It's capped where the step or its reverse would outrun the collisions of hard spheres 5 Å across. It's the forward rate alone, in the high-pressure limit, so a small molecule at a reactor's pressure can be far slower, and a surface far faster. The rates aren't checked against measurements, and an error of 10 kJ/mol changes one 8-fold at 300 °C. The methods share their entropies, whose error can be tenfold too, and isn't in the spread.", "200 °C": {"log10_of_the_rate_per_s": {"ωB97M-V": -21.0, "PBE0-D3(BJ)": -20.0, "r²SCAN-D4": -17.8, "ωB97M(2)": -22.0, "CCSD(T)": -20.4}, "spread_across_methods_in_powers_of_ten": 4.2, "in_ωB97M-V": {"set_by": "the saddle", "ΔH_kJ_per_mol": 320, "log10_of_the_prefactor_of_exp(−ΔH/RT)_per_s": 14.3}}, "300 °C": {"log10_of_the_rate_per_s": {"ωB97M-V": -14.8, "PBE0-D3(BJ)": -14.0, "r²SCAN-D4": -12.2, "ωB97M(2)": -15.7, "CCSD(T)": -14.3}, "spread_across_methods_in_powers_of_ten": 3.5, "in_ωB97M-V": {"set_by": "the saddle", "ΔH_kJ_per_mol": 320, "log10_of_the_prefactor_of_exp(−ΔH/RT)_per_s": 14.3}}, "400 °C": {"log10_of_the_rate_per_s": {"ωB97M-V": -10.5, "PBE0-D3(BJ)": -9.8, "r²SCAN-D4": -8.2, "ωB97M(2)": -11.2, "CCSD(T)": -10.0}, "spread_across_methods_in_powers_of_ten": 3.0, "in_ωB97M-V": {"set_by": "the saddle", "ΔH_kJ_per_mol": 319, "log10_of_the_prefactor_of_exp(−ΔH/RT)_per_s": 14.3}}}, "species": [{"species": "ZnH(CF3)", "name": "hydrido(trifluoromethyl)zinc", "formula": "CHF3Zn", "spin": "singlet", "starts_relaxed": {"by the learned potential": 24, "by DFT, until clearly higher": 3}, "in_PBE0-D3(BJ)": {"bonds_to_the_centre": [{"ligand": "H", "count": 1, "distances_Å": {"Zn–H": 1.513}, "bond_order": 0.58, "relaxed_force_constant_N_per_m": 233, "ligand's_intrinsic_charge_e": -0.48}, {"ligand": "CF3", "count": 1, "distances_Å": {"Zn–C": 1.983}, "bond_order": 0.43, "relaxed_force_constant_N_per_m": 205, "ligand's_intrinsic_charge_e": -0.61}], "angles_degrees": {"C–Zn–H": [180]}, "centre's_charge_e": {"intrinsic": 1.09, "Bader": 0.83}, "dipole_moment_D": 2.23, "highest_filled_level_eV": -8.47, "orbital_gap_eV": 7.35, "zero_point_energy_kJ_per_mol": 51.9, "entropy_at_298_K_J_per_mol_K": 314, "strongest_harmonic_infrared_bands_[cm⁻¹,km/mol]": [[465, 119], [527, 45], [1078, 454], [1181, 219], [1998, 125]], "atoms_Å": "Zn 0.000 0.000 0.000; H -1.403 -0.102 0.559; F 2.752 -0.526 0.022; C 1.839 0.129 -0.732; F 1.943 -0.393 -1.977; F 2.282 1.404 -0.826"}}, {"species": "Zn", "name": "zinc atom", "formula": "Zn", "spin": "singlet", "spins_tried": ["singlet", "triplet"], "in_PBE0-D3(BJ)": {"dipole_moment_D": 0.0, "highest_filled_level_eV": -6.69, "orbital_gap_eV": 6.14, "zero_point_energy_kJ_per_mol": 0.0, "entropy_at_298_K_J_per_mol_K": 161, "atoms_Å": "Zn 0.000 0.000 0.000"}}, {"species": "CHF3", "name": "trifluoromethane", "formula": "CHF3", "smiles": "FC(F)F", "spin": "singlet"}], "notes_on_the_results": {"doubts": ["The DFT code warned of the saddle in ωB97M-V (changed spin), so that method's value is less sure.", "The DFT code warned of the saddle in ωB97M(2) (changed spin), so that method's value is less sure.", "The DFT code warned of the saddle in r²SCAN-D4 (changed spin, unstable start), so that method's value is less sure."]}, "run_times": ["search over shapes, conformers and spins, with the learned potential OrbMol-v2, 2 runs (5 to 6 atoms): 18 to 19 s each on 4 vCPUs (AMD EPYC, Intel Xeon).", "PBE0-D3(BJ) relaxations and vibrations, in the DFT code, 3 runs (1 to 6 atoms): 7 to 187 s each on 4 vCPUs (AMD EPYC).", "single points in four functionals, with PBE0's charges and bond orders, in the DFT code, 4 runs (1 to 6 atoms): 11 to 96 s each on 4 vCPUs (AMD EPYC).", "CCSD(T) in a triple-zeta basis, and MP2 in a quadruple-zeta one, in the DFT code, 2 runs (6 atoms): 46 to 47 s each on 8 vCPUs (AMD EPYC).", "CCSD(T) in a triple-zeta basis, and MP2 in a quadruple-zeta one, in the DFT code, 2 runs (1 to 5 atoms): 3 to 17 s each on 4 vCPUs (AMD EPYC).", "search for the saddle point, with the learned potential OrbMol-v2 (6 atoms): 196 s on 4 vCPUs (AMD EPYC).", "PBE0-D3(BJ) saddle search and vibrations, in the DFT code (6 atoms): 475 s on 4 vCPUs (AMD EPYC)."]}